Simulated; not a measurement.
{"material": "amorphous Si₀.₈Al₀.₂O₀.₇₆N₀.₇₆ on Si₃Ge", "family": "amorphous insulators on silicon, germanium and other cubic channels", "design": {"channel": "Si3Ge", "host": "Si", "guest": "Al", "share": 0.2, "nitrogen": 0.5}, "what": "one cell of amorphous Si₀.₈Al₀.₂O₀.₇₆N₀.₇₆", "formula": "Al10N38O38Si40", "method": "Quenched from the melt with the learned potential PET-MAD, which also gave the vibrations, and relaxed with its cell in r²SCAN (our DFT code). The gap with vibrations is from one snapshot, so its difference from the gap at rest is noisy. A gap is at Γ. It passes over one filled level for every 20 anions, and up to as many empty ones that are spread over fewer than ten atoms. The optical permittivity is from r²SCAN in VASP.", "check_against_measurements": {"summary": "This method failed its check, against internal photoemission from one group on 12 channels and photoemission from seven groups on silicon. Between channels, a change in the insulator's conduction edge over the channel's valence edge was 0.68 eV off (root mean square), where 0.5 was allowed and predicting no change gives 0.70. A change of insulator was 0.69 eV off for electrons, against 0.64, and 0.87 for holes, against 0.92. Without silica, both were about twice as far off as predicting no change. Against internal photoemission, the conduction edges of insulators other than silica lay 0.5 eV too low on silicon, on average, and 0.5 eV too high on germanium. Barriers for holes were 0.7 eV too high on average, and Al₂O₃'s and HfO₂'s on silicon 0.9 to 2.3 eV too high. Nine of the alloy channels weren't compared, SiGe among them. The channel's gap, which the barrier for electrons subtracts, is unchecked, as are the density, the permittivity and the bonds.", "properties": {}}, "caveats": ["By our own rule, a cell is partly crystallised if its cations' strongest Bragg peak is over half a perfect crystal's. Glassy ones have 0.15 to 0.4 of it, and some lie between.", "The hybrid's gaps of these glasses can miss those of real films by about 2 eV either way. Silica's is 9.9 eV against a measured 8.9 (Afanas'ev and Stesmans, 2000)."], "quench_ps": 13.8, "partly_crystallised": false, "density_g_cm3": 2.611, "optical_permittivity_zz": 3.046, "gap_ev": {"r2scan": 4.404, "hse06": 5.333, "dielectric_dependent_pbe0": 6.335, "dielectric_dependent_pbe0_with_vibrations": 5.211}, "cations": {"Al": {"anions_around": 4.2, "median_bond_angstrom": 1.878}, "Si": {"anions_around": 3.925, "median_bond_angstrom": 1.693}}, "largest_force_left_ev_angstrom": 0.052, "structure_from_learned_potential": {"lattice_angstrom": [[11.738, 0.0, 0.0], [0.0, 11.738, 0.0], [0.0, 0.0, 11.738]], "sites_fractional": [["Si", 0.2789, 0.8562, 0.1279], ["N", 0.8945, 0.4283, 0.7881], ["O", 0.6249, 0.7012, 0.0655], ["O", 0.1099, 0.5127, 0.8274], ["O", 0.8362, 0.8575, 0.7191], ["Si", 0.0501, 0.6225, 0.3269], ["O", 0.346, 0.2203, 0.483], ["Si", 0.7039, 0.564, 0.6107], ["O", 0.5893, 0.9485, 0.3231], ["Si", 0.666, 0.8489, 0.38], ["Si", 0.367, 0.5266, 0.983], ["N", 0.0487, 0.1325, 0.0163], ["O", 0.6616, 0.4875, 0.136], ["Si", 0.9378, 0.4645, 0.6547], ["O", 0.9981, 0.3706, 0.5787], ["Al", 0.0271, 0.4106, 0.8898], ["Si", 0.7813, 0.1872, 0.4743], ["N", 0.7499, 0.1113, 0.347], ["Si", 0.4955, 0.4393, 0.5749], ["Al", 0.8612, 0.8368, 0.8628], ["Si", 0.6032, 0.243, 0.8812], ["Al", 0.8029, 0.8807, 0.148], ["N", 0.523, 0.1182, 0.2022], ["Si", 0.378, 0.0885, 0.5179], ["Si", 0.8005, 0.8123, 0.5948], ["O", 0.5889, 0.7362, 0.3993], ["N", 0.3336, 0.9811, 0.1752], ["Si", 0.1209, 0.6147, 0.7422], ["Si", 0.9936, 0.4409, 0.162], ["O", 0.1157, 0.29, 0.8857], ["Al", 0.3826, 0.3455, 0.8152], ["N", 0.2814, 0.3969, 0.3227], ["O", 0.3611, 0.7472, 0.1659], ["N", 0.9362, 0.7215, 0.9433], ["N", 0.5122, 0.0857, 0.5664], ["O", 0.8393, 0.0794, 0.9497], ["O", 0.3086, 0.4283, 0.912], ["Si", 0.7734, 0.5266, 0.2122], ["Si", 0.2785, 0.7636, 0.8686], ["O", 0.3848, 0.008, 0.4047], ["Si", 0.7633, 0.4548, 0.8398], ["N", 0.4512, 0.6822, 0.6846], ["O", 0.9348, 0.166, 0.222], ["Si", 0.5959, 0.5972, 0.3874], ["Si", 0.5845, 0.201, 0.6145], ["N", 0.3627, 0.8624, 0.801], ["N", 0.0966, 0.5334, 0.227], ["N", 0.6189, 0.1283, 0.963], ["N", 0.0046, 0.6004, 0.6505], ["O", 0.2906, 0.0492, 0.6164], ["N", 0.314, 0.5187, 0.1225], ["N", 0.7103, 0.1304, 0.5921], ["Si", 0.2078, 0.4368, 0.2009], ["Si", 0.9074, 0.8272, 0.3624], ["N", 0.961, 0.959, 0.3337], ["O", 0.8359, 0.6299, 0.1356], ["O", 0.9543, 0.5604, 0.4193], ["O", 0.8202, 0.4965, 0.5751], ["O", 0.1108, 0.1755, 0.6504], ["N", 0.968, 0.4795, 0.0231], ["Si", 0.4108, 0.0601, 0.2771], ["N", 0.5735, 0.7459, 0.843], ["Si", 0.2298, 0.1411, 0.7047], ["Si", 0.6314, 0.5608, 0.0244], ["Si", 0.2595, 0.1077, 0.1585], ["N", 0.2166, 0.0732, 0.8381], ["Si", 0.9594, 0.0269, 0.9878], ["O", 0.575, 0.2322, 0.747], ["N", 0.9118, 0.7765, 0.5028], ["Al", 0.043, 0.233, 0.5321], ["O", 0.1262, 0.0814, 0.2041], ["O", 0.1347, 0.2461, 0.4144], ["N", 0.3139, 0.1731, 0.272], ["N", 0.7114, 0.8991, 0.5138], ["N", 0.5943, 0.5353, 0.5246], ["N", 0.149, 0.7398, 0.8099], ["N", 0.7545, 0.5599, 0.9401], ["Si", 0.6272, 0.9971, 0.5862], ["N", 0.7248, 0.5538, 0.3437], ["Si", 0.3478, 0.5144, 0.3783], ["Si", 0.8845, 0.6006, 0.0051], ["Si", 0.1703, 0.1759, 0.9386], ["Si", 0.3644, 0.6199, 0.2209], ["O", 0.1174, 0.6712, 0.4423], ["N", 0.2362, 0.863, 0.9793], ["O", 0.1554, 0.8401, 0.1857], ["Al", 0.527, 0.5896, 0.8002], ["Si", 0.9983, 0.6582, 0.5199], ["N", 0.2778, 0.1777, 0.038], ["Al", 0.0559, 0.9419, 0.2162], ["O", 0.4738, 0.2745, 0.927], ["N", 0.7225, 0.0101, 0.1417], ["Al", 0.0713, 0.8024, 0.9266], ["O", 0.7642, 0.3224, 0.4569], ["N", 0.7797, 0.8229, 0.2936], ["O", 0.3163, 0.2464, 0.7298], ["Al", 0.8302, 0.4474, 0.4055], ["Si", 0.3626, 0.5762, 0.6447], ["O", 0.9856, 0.7383, 0.285], ["Si", 0.0483, 0.1939, 0.1516], ["O", 0.9889, 0.93, 0.8906], ["N", 0.7409, 0.8821, 0.9686], ["Si", 0.3137, 0.9731, 0.888], ["O", 0.6718, 0.5164, 0.7409], ["O", 0.5693, 0.9104, 0.6842], ["Si", 0.639, 0.7827, 0.9572], ["O", 0.7301, 0.6959, 0.6218], ["Si", 0.8984, 0.0926, 0.3397], ["O", 0.5432, 0.3146, 0.5491], ["O", 0.3332, 0.652, 0.9258], ["O", 0.6988, 0.3427, 0.8889], ["Si", 0.6474, 0.0609, 0.2533], ["N", 0.5125, 0.5305, 0.9524], ["N", 0.3735, 0.4996, 0.5173], ["Si", 0.4884, 0.8117, 0.7418], ["Al", 0.4658, 0.1411, 0.0287], ["N", 0.4759, 0.5617, 0.3059], ["N", 0.8766, 0.4294, 0.245], ["O", 0.9475, 0.9367, 0.1015], ["Si", 0.7174, 0.0371, 0.0024], ["O", 0.2305, 0.5965, 0.6601], ["N", 0.9231, 0.1557, 0.4671], ["N", 0.1002, 0.3315, 0.1602], ["N", 0.4452, 0.465, 0.7152], ["O", 0.4233, 0.0175, 0.9537], ["Si", 0.2644, 0.2583, 0.3767]]}, "structure_after_r2scan": {"lattice_angstrom": [[11.97, -0.046, 0.006], [-0.046, 11.429, 0.158], [0.006, 0.158, 11.778]], "sites_fractional": [["Si", 0.2773, 0.8592, 0.1255], ["N", 0.8916, 0.4315, 0.7905], ["O", 0.615, 0.6947, 0.0685], ["O", 0.106, 0.5196, 0.8405], ["O", 0.838, 0.8672, 0.718], ["Si", 0.0482, 0.6289, 0.3262], ["O", 0.3464, 0.2227, 0.4781], ["Si", 0.7071, 0.5655, 0.614], ["O", 0.5921, 0.9539, 0.326], ["Si", 0.6681, 0.8524, 0.3823], ["Si", 0.3666, 0.5193, 0.9781], ["N", 0.0438, 0.1327, 0.0158], ["O", 0.6638, 0.4809, 0.1391], ["Si", 0.9368, 0.464, 0.6563], ["O", 0.9933, 0.3675, 0.5819], ["Al", 0.0197, 0.4121, 0.8928], ["Si", 0.7809, 0.1888, 0.4712], ["N", 0.7518, 0.1181, 0.3415], ["Si", 0.5015, 0.4399, 0.5855], ["Al", 0.8628, 0.8397, 0.8605], ["Si", 0.6052, 0.2363, 0.8774], ["Al", 0.8032, 0.8697, 0.1502], ["N", 0.5248, 0.1185, 0.1964], ["Si", 0.3809, 0.0873, 0.5161], ["Si", 0.8045, 0.8173, 0.5966], ["O", 0.5824, 0.7414, 0.399], ["N", 0.3326, 0.9845, 0.1741], ["Si", 0.1236, 0.6141, 0.7437], ["Si", 0.9913, 0.4454, 0.1645], ["O", 0.1055, 0.2909, 0.8765], ["Al", 0.3853, 0.3351, 0.8181], ["N", 0.2729, 0.4038, 0.3267], ["O", 0.3669, 0.749, 0.1615], ["N", 0.9386, 0.7183, 0.9331], ["N", 0.5132, 0.0845, 0.5619], ["O", 0.8394, 0.0765, 0.9499], ["O", 0.3092, 0.419, 0.9104], ["Si", 0.7714, 0.5316, 0.2121], ["Si", 0.2788, 0.7653, 0.8679], ["O", 0.3879, 0.0101, 0.4013], ["Si", 0.7625, 0.4545, 0.841], ["N", 0.4477, 0.6835, 0.6882], ["O", 0.9375, 0.1741, 0.2185], ["Si", 0.597, 0.6022, 0.3937], ["Si", 0.5862, 0.1994, 0.6123], ["N", 0.3661, 0.8678, 0.805], ["N", 0.0972, 0.5422, 0.226], ["N", 0.6221, 0.1159, 0.9566], ["N", 0.0112, 0.5989, 0.65], ["O", 0.2936, 0.0465, 0.6142], ["N", 0.3159, 0.5151, 0.1221], ["N", 0.7092, 0.1296, 0.5894], ["Si", 0.2015, 0.4407, 0.2015], ["Si", 0.9037, 0.8326, 0.3654], ["N", 0.9598, 0.9644, 0.3318], ["O", 0.8289, 0.6406, 0.1299], ["O", 0.9541, 0.5647, 0.42], ["O", 0.8218, 0.5011, 0.5764], ["O", 0.1149, 0.1717, 0.645], ["N", 0.9588, 0.4779, 0.0262], ["Si", 0.4102, 0.0646, 0.2725], ["N", 0.5717, 0.7446, 0.8451], ["Si", 0.2313, 0.1387, 0.7009], ["Si", 0.6295, 0.5531, 0.0256], ["Si", 0.2558, 0.1119, 0.1554], ["N", 0.2148, 0.0742, 0.8368], ["Si", 0.9576, 0.0244, 0.9894], ["O", 0.5757, 0.2311, 0.7441], ["N", 0.9131, 0.7799, 0.5057], ["Al", 0.0402, 0.2304, 0.5313], ["O", 0.126, 0.078, 0.2045], ["O", 0.1329, 0.2406, 0.4138], ["N", 0.3131, 0.1794, 0.267], ["N", 0.7127, 0.8997, 0.5137], ["N", 0.5965, 0.5397, 0.5302], ["N", 0.1543, 0.7447, 0.8034], ["N", 0.7493, 0.5621, 0.9399], ["Si", 0.6281, 0.9958, 0.5844], ["N", 0.7178, 0.5567, 0.3416], ["Si", 0.365, 0.487, 0.3894], ["Si", 0.8802, 0.6023, 0.0021], ["Si", 0.1617, 0.1769, 0.9343], ["Si", 0.3891, 0.6163, 0.1936], ["O", 0.1165, 0.6763, 0.4394], ["N", 0.2357, 0.8618, 0.9793], ["O", 0.161, 0.8347, 0.1903], ["Al", 0.5276, 0.5884, 0.8026], ["Si", 0.0012, 0.6618, 0.5205], ["N", 0.2597, 0.1861, 0.036], ["Al", 0.0541, 0.9311, 0.2179], ["O", 0.4794, 0.2671, 0.9271], ["N", 0.7224, 0.0034, 0.142], ["Al", 0.0713, 0.8013, 0.9174], ["O", 0.7616, 0.3277, 0.4589], ["N", 0.7785, 0.8196, 0.2998], ["O", 0.3192, 0.2451, 0.7247], ["Al", 0.8298, 0.4536, 0.4071], ["Si", 0.3633, 0.5728, 0.653], ["O", 0.9836, 0.7478, 0.2833], ["Si", 0.0512, 0.1927, 0.1483], ["O", 0.9899, 0.933, 0.8893], ["N", 0.745, 0.8725, 0.9699], ["Si", 0.3133, 0.9779, 0.8901], ["O", 0.6711, 0.5127, 0.7419], ["O", 0.572, 0.9095, 0.6849], ["Si", 0.6408, 0.7757, 0.9571], ["O", 0.7342, 0.6989, 0.63], ["Si", 0.8983, 0.0997, 0.3357], ["O", 0.5439, 0.3162, 0.5467], ["O", 0.3325, 0.6485, 0.9239], ["O", 0.6989, 0.3383, 0.8903], ["Si", 0.6508, 0.064, 0.2498], ["N", 0.5101, 0.5233, 0.9572], ["N", 0.3797, 0.4948, 0.5253], ["Si", 0.4869, 0.8142, 0.7456], ["Al", 0.4838, 0.1331, 0.0337], ["N", 0.4591, 0.5698, 0.3123], ["N", 0.8776, 0.4405, 0.2501], ["O", 0.9465, 0.9286, 0.1028], ["Si", 0.7213, 0.029, 0.0024], ["O", 0.2328, 0.5823, 0.6669], ["N", 0.9199, 0.1597, 0.4642], ["N", 0.0987, 0.3367, 0.1628], ["N", 0.4497, 0.4611, 0.7221], ["O", 0.417, 0.0223, 0.9604], ["Si", 0.259, 0.2528, 0.3758]]}, "run_times": ["r²SCAN and HSE06 on the channel's crystal in our DFT code (8 atoms): 120 s on 16 vCPUs (Intel Xeon).", "melt, quench and vibrations of the glass with PET-MAD, 6 runs (126 atoms): 1,090 to 1,171 s each on 4 vCPUs (Intel Xeon).", "r²SCAN relaxation of the glass in our DFT code, 5 runs (126 atoms): 115 to 308 s each on 16 vCPUs (AMD EPYC, Intel Xeon).", "levels of the glass in our DFT code, once with HSE06 and twice with dielectric-dependent PBE0, 5 runs (126 atoms): 149 to 231 s each on 16 vCPUs (AMD EPYC).", "r²SCAN relaxation of the glass in our DFT code, with no result: 765 s on 16 vCPUs (Intel Xeon).", "melt and quench of the insulator on the channel with PET-MAD, 10 runs (252 atoms): 1,099 to 1,524 s each on 16 vCPUs (AMD EPYC).", "r²SCAN relaxation of the stack in our DFT code, 10 runs (252 atoms): 132 to 512 s each on 16 vCPUs (AMD EPYC, Intel Xeon)."]}